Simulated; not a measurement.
{"title": "Diffusion of Rh through ZrC, by Zr vacancies", "series": ["Guests in ZrC, on the Zr site", "Rh in conducting carbides, on a metal's site"], "method": "Plane-wave PAW DFT in our DFT code, in a neutral periodic cell of the ideal crystal, of fixed size, at 0 K, with no zero-point energy or spin–orbit coupling. The learned potentials PET-MAD-S 1.6 and PET-OMat-S 1.0 proposed starting structures, and give none of the values. r²SCAN relaxed them with quicker settings: a 2×2×2 k-mesh, a smearing of 0.2 eV, coarser grids, larger cores for a host's late metals, and plane waves that fade out around 390 eV. r²SCAN's energies are single points at those structures, on a 5×5×5 mesh (interpolated from a coarser one) with that cutoff at 450 eV and a search for lower electronic and magnetic states, and are extrapolated from a smearing of 0.1 eV to none. PBEsol, RPBE and optB86b-vdW gave single points on the coarse mesh, with spin only where r²SCAN has moments and with those structures stretched to each one's own lattice, and take r²SCAN's correction for the mesh.", "search": "As the barrier was high, each potential led a search of its own. In the one that is kept, the potential found 69 forms and tried 207 paths between them. Over both, r²SCAN made 96 relaxations, screened the saddles that could matter by single points, and made 84 climbing-image elastic bands, from bent starts. No saddle's vibrations were calculated. The search allows one vacancy, within 6.0 Å of the guest, and at most one host atom on a wrong site, so it leaves out clusters of vacancies. This is diffusion through the perfect lattice, while in a real film grain boundaries are often much faster.", "definitions": "The migration barrier is the highest saddle of the lowest path found on which the guest can travel without end, over the defect's lowest form. The pair has to travel as a whole, so the vacancy must also get round the guest, or leave it and come back. A binding energy is positive where the two attract. The activation energies are the highest saddle over the lone guest on its site, with and without the cost of making the vacancy, and hold at low temperature while few guests are paired. But where a vacancy costs less than the binding energy, most guests on these sites are paired in equilibrium, so the one with equilibrium vacancies counts from the pair, and equals the migration barrier. Clusters aren't allowed for. A guest that prefers another sort of site has to pay that difference too. A removed host atom goes to a reservoir at either of two limits. Each is where the host meets that pure element (hexagonal close-packed Zr; diamond) or, if that comes first, where the other element's vacancies cost nothing. Each method has its own limits, which are named as in r²SCAN. These are outer bounds, which ignore antisites, the host's other compounds and any that the guest would form. A relaxation volume is by how much the defect would swell a free crystal, and directions are on the conventional cell's three axes.", "known_errors": "Against measurements, the main method's activation energies with equilibrium vacancies, taken at a pure element's chemical potential or midway between the two and not at these records' narrower limits, were 51% off on average (2.25 eV, and at worst 101% too high, for Mo in MoSi₂) for 10 cases in TiC, ZrC, NbC, NiAl, MoSi₂, TiSi₂, CoSi₂ and TiN, and 9 were too high. That misses our mark for the values. The other functionals erred alike. The cell's size and the search's limits explain a part. The rest, which wasn't tested, is probably that real samples are off stoichiometry, and diffuse by clusters of defects or along boundaries. So diffusion in a real film may be many decades faster. The barrier wasn't checked apart from the other terms. In tests, a final mesh 1.6 times as dense moved 9 barriers by 0.01 eV on average (0.4% of their size, and 0.03 eV at most), and 21 vacancies' formation energies by 0.03 eV on average (1.4% of their size, and 0.13 eV at most). Cells of twice the size moved 14 barriers by 0.09 eV on average (3.0% of their size, and 0.39 eV at most), and 12 vacancies' formation energies by 0.07 eV on average (2.3% of their size, and 0.29 eV at most). VASP in our DFT code's place moved 7 barriers by 0.01 eV on average (0.3% of their size, and 0.02 eV at most), and 4 vacancies' formation energies by 0.01 eV on average (0.3% of their size, and 0.02 eV at most). The search can miss a lower path or form. Of 53 routes that a test searched again, twice as hard and with other potentials, 4 ended with a saddle or a resting form over 0.1 eV lower, and 2 with one that much higher, by up to 23% of the barrier. Binding energies are less sure in proportion. The denser mesh moved 7 of them by 0.03 eV on average (9% of their size, and 0.06 eV at most), and the larger cells moved 10 by 0.04 eV (10%, and 0.14 eV at most).", "host": {"name": "ZrC", "structure": "rock salt", "space_group": "Fm-3m (225)", "r²SCAN lattice constants, Å": [4.712, 4.712, 4.712], "r²SCAN bulk modulus, GPa": 230, "supercell": "128 sites, at least 13.33 Å from their images", "formation energy, eV per atom": {"r²SCAN": -1.06, "RPBE": -0.92, "optB86b-vdW": -0.99}, "r²SCAN mean Bader charges, e": {"Zr": 2.0, "C": -2.0}, "r²SCAN chemical potentials, in eV from the pure elements'": {"Zr-rich (where C vacancies cost nothing)": {"Zr": -0.98, "C": -1.14}, "C-rich": {"Zr": -2.13, "C": 0.0}}}, "values": {"migration barrier, eV": {"r²SCAN": 5.42, "RPBE": 5.43, "optB86b-vdW": 5.64}, "vacancy's formation energy, eV": {"against pure Zr": {"r²SCAN": 8.07, "RPBE": 7.06, "optB86b-vdW": 8.17}, "Zr-rich (where C vacancies cost nothing)": {"r²SCAN": 7.08, "RPBE": 6.09, "optB86b-vdW": 7.38}, "C-rich": {"r²SCAN": 5.94, "RPBE": 5.21, "optB86b-vdW": 6.19}}, "activation energy with equilibrium vacancies, eV": {"Zr-rich (where C vacancies cost nothing)": {"r²SCAN": 10.74, "RPBE": 9.7, "optB86b-vdW": 11.04}, "C-rich": {"r²SCAN": 9.59, "RPBE": 8.83, "optB86b-vdW": 9.85}}, "the lone vacancy": "It rebuilds itself, which gains 1.78 eV in r²SCAN with the quicker settings. Empty or shared sites: Zr, C, C. An atom of C lies off the sites, 1.35 Å from an atom of C. An atom of C lies off the sites, 1.35 Å from an atom of C.", "binding energy of the lowest pair, eV": {"r²SCAN": 1.77, "RPBE": 1.82}, "the path's highest hop that moves the guest": {"in which": "the guest moves 4.11 Å", "its top over the lowest pair, eV": {"r²SCAN": 4.98, "RPBE": 4.98, "optB86b-vdW": 5.1}}, "directions": "That barrier is for travel in all three dimensions."}, "rates": {"about": "Each is log₁₀ of a rate in s⁻¹, as ν exp(−E/kT) with that functional's energy. ν is 3.9 THz, the frequency in a sine-shaped well of the limiting hop's r²SCAN height, length and mass. That leaves out the entropy and the number of equivalent hops, which can add two or more decades, and an error of 0.1 eV is 0.75 decades at 400 °C.", "one pair's passages over the highest saddle": {"100 °C": {"r²SCAN": -60.6, "RPBE": -60.8, "optB86b-vdW": -63.6}, "400 °C": {"r²SCAN": -28.0, "RPBE": -28.1, "optB86b-vdW": -29.7}, "800 °C": {"r²SCAN": -12.9, "RPBE": -12.9, "optB86b-vdW": -13.9}}}, "the lowest form, in r²SCAN": {"form": "The guest is on a site of Zr, 0.4 Å from its centre. Empty or shared sites: C (2.7 Å from the guest), C (2.7 Å from the guest), Zr (3.7 Å from the guest). An atom of C (4.4 Å from the guest) lies off the sites, 1.46 Å from an atom of C. An atom of C (4.4 Å from the guest) lies off the sites, 1.46 Å from an atom of C.", "guest's nearest atoms' distances, Å": {"C": [2.14, 2.14, 2.29, 2.29]}, "guest's Bader charge, e": -0.03, "guest's Bader volume, Å³": 20.5, "guest's moment, μB": 0.0, "relaxation volume, Å³": -7.9, "atoms around the guest (x y z from it, Å)": "C 0.00 -0.28 -2.12; C 0.00 2.12 0.28; C -2.25 -0.30 0.30; C 2.26 -0.30 0.30; Zr 0.00 2.08 -2.08; Zr 2.32 2.05 0.28; Zr -2.32 -0.28 -2.05; Zr 2.32 -0.28 -2.06; Zr -2.32 2.06 0.29; Zr 0.00 -2.64 -2.17; Zr 0.00 2.17 2.64"}, "the highest saddle, in r²SCAN": {"on a hop in which": "an atom of Zr moves 3.35 Å", "guest's nearest atoms' distances, Å": {"C": [1.99, 2.05, 2.05, 2.33, 2.54]}, "guest's Bader charge, e": 0.03, "guest's Bader volume, Å³": 16.4, "guest's moment, μB": 0.0, "relaxation volume, Å³": 3.4, "atoms around the guest (x y z from it, Å)": "C -1.38 1.43 -0.02; C 2.01 0.36 -0.16; C -0.36 -2.01 -0.16; C -0.38 0.39 2.27; C -2.46 0.61 -0.25; C -0.61 2.54 -0.24; Zr 1.99 -1.99 -0.15; Zr -0.40 -1.95 2.23; Zr 1.95 0.40 2.23; Zr -1.49 1.50 -2.40; Zr 2.03 0.40 -2.51; Zr -0.40 -2.03 -2.51; Zr -2.73 -1.94 -0.21; Zr 1.95 2.73 -0.20"}, "path": {"about": "Energies here are r²SCAN's with the quicker settings, over form A, which is the lowest with the final ones. These hops can be repeated without end, and each round advances the guest by 1.67 Å along [1 1 0] on average.", "forms": {"A": {"energy, eV": 0.0, "form": "The guest is on a site of Zr, 0.4 Å from its centre. Empty or shared sites: C (2.7 Å from the guest), C (2.7 Å from the guest), Zr (3.7 Å from the guest). An atom of C (4.4 Å from the guest) lies off the sites, 1.46 Å from an atom of C. An atom of C (4.4 Å from the guest) lies off the sites, 1.46 Å from an atom of C."}, "B": {"energy, eV": 0.49, "form": "The guest is on a site of Zr, 0.4 Å from its centre. Empty or shared sites: C (2.6 Å from the guest), C (2.7 Å from the guest), Zr (3.7 Å from the guest). An atom of C (3.6 Å from the guest) lies off the sites, 1.35 Å from an atom of C. An atom of C (4.2 Å from the guest) lies off the sites, 1.45 Å from an atom of C."}, "C": {"energy, eV": 0.72, "form": "The guest is on a site of Zr, 0.41 Å from its centre. Empty or shared sites: C (2.7 Å from the guest), C (2.7 Å from the guest), Zr (3.7 Å from the guest). An atom of C (4.0 Å from the guest) lies off the sites, 1.34 Å from an atom of C. An atom of C (4.4 Å from the guest) lies off the sites, 1.34 Å from an atom of C."}, "D": {"energy, eV": 0.66, "form": "The guest is on a site of Zr, 0.25 Å from its centre. Empty or shared sites: C (2.5 Å from the guest), Zr (3.6 Å from the guest). An atom of C (3.0 Å from the guest) lies off the sites, 1.34 Å from an atom of C."}, "E": {"energy, eV": 1.92, "form": "The guest is on a site of Zr, 0.45 Å from its centre. Empty or shared sites: C (2.5 Å from the guest), Zr (3.7 Å from the guest). An atom of C (1.9 Å from the guest) lies off the sites, 1.25 Å from an atom of C."}, "F": {"energy, eV": 2.16, "form": "The guest is on a site of Zr, 0.63 Å from its centre. Empty or shared sites: C (2.7 Å from the guest), Zr (3.9 Å from the guest). An atom of C (2.0 Å from the guest) lies off the sites, 1.34 Å from an atom of C."}}, "hops": [{"from": "A", "to": "B", "in which": "an atom of C moves 1.3 Å", "top, eV": 0.76}, {"from": "B", "to": "C", "in which": "an atom of C moves 0.93 Å", "top, eV": 1.06}, {"from": "C", "to": "D", "in which": "an atom of C moves 2.01 Å", "top, eV": 1.79}, {"from": "D", "to": "E", "in which": "an atom of C moves 1.79 Å", "top, eV": 2.25}, {"from": "E", "to": "F", "in which": "an atom of C moves 0.89 Å", "top, eV": 2.64}, {"from": "F", "to": "F", "in which": "an atom of Zr moves 3.35 Å", "top, eV": 5.43}, {"from": "F", "to": "D", "in which": "the guest moves 4.11 Å", "top, eV": 4.99}, {"from": "D", "to": "C", "in which": "an atom of C moves 2.01 Å", "top, eV": 1.79}, {"from": "C", "to": "B", "in which": "an atom of C moves 0.93 Å", "top, eV": 1.06}, {"from": "B", "to": "A", "in which": "an atom of C moves 1.3 Å", "top, eV": 0.76}]}, "run_times": ["r²SCAN relaxation of the perfect supercell, in our DFT code (128 atoms): 56 s on 16 vCPUs (AMD EPYC).", "r²SCAN single points at the full cutoff, on the fine mesh with a search for lower electronic states, and on the coarse mesh, in our DFT code (128 atoms): 455 s on 16 vCPUs (AMD EPYC).", "single points in PBEsol, RPBE, optB86b-vdW, in our DFT code (128 atoms): 121 s on 8 vCPUs (AMD EPYC).", "relaxations of a reference crystal or molecule in each functional, in our DFT code, 8 runs (1 to 8 atoms): 5 to 15 s each on 8 vCPUs (AMD EPYC).", "a search for forms and paths with the learned potential PET-OMat-S 1.0, which only proposes structures (127 atoms): 2,284 s on 8 vCPUs (Intel Xeon).", "a stretch of the search for the lowest path, which is many r²SCAN relaxations and elastic bands, in our DFT code, 2 runs (127 atoms): 449 to 1,434 s each on one H100.", "a search for forms and paths with the learned potential PET-MAD-S 1.6, which only proposes structures (127 atoms): 9,971 s on 8 vCPUs (AMD EPYC).", "r²SCAN single points at the full cutoff, on the fine mesh with a search for lower electronic states, and on the coarse mesh, in our DFT code, 6 runs (127 to 128 atoms): 31 to 52 s each on one H100.", "single points in PBEsol, RPBE, optB86b-vdW, in our DFT code, 3 runs (127 to 128 atoms): 11 to 23 s each on one H100.", "a search for single sites' forms with the learned potential PET-OMat-S 1.0, which only proposes structures, 2 runs (127 to 128 atoms): 68 to 346 s each on 4 vCPUs (AMD EPYC, Intel Xeon).", "r²SCAN relaxations of one site, in our DFT code, 2 runs (127 to 128 atoms): 204 to 669 s each on 8 vCPUs (AMD EPYC, AMD EPYC 9755)."]}